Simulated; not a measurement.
{"formula": "Ag3Hf3S8", "space_group": "R-3m", "property": "Bader charges", "method": {"name": "r²SCAN, with Bader's analysis of the density", "program": "our DFT code", "known_error": "In our tests on over 100 crystals, our DFT code's and VASP's mean charges of an element differed by 0.01 e in the median, and by about 0.3 e at most, in perchlorates, where our DFT code's match a calculation with all the electrons."}, "notes": ["Sites are numbered by element in the order of the structure's list, and are given only where an element's atoms differ by 0.05 e or more.", "A Bader charge is not an oxidation state: in a salt it's usually smaller, and in an alloy it also counts how the atoms share the space.", "Our own script averages the atoms' charges, and gives any maximum of the density on a bond between two like atoms of a non-metal or metalloid to those atoms.", "Electrons between the atoms, as in an electride, count as an atom's unless the density has a maximum there.", "The values leave out spin–orbit coupling."], "structure": {"cell": {"a": 7.521, "c": 18.87}, "sites": [["Ag", "3a", 0, 0, 0], ["Ag", "6c", 0, 0, 0.3774], ["Hf", "9d", 0.5, 0, 0.5], ["S", "6c", 0, 0, 0.2421], ["S", "18h", 0.1553, 0.8447, 0.0917]], "relaxed_in": "r²SCAN", "starting_structure": "a calculated one from the Alexandria database"}, "values": {"mean_charges_e": {"Ag": 0.54, "Hf": 2.26, "S": -1.05}, "charges_of_unlike_sites_e": {"Ag1": 0.6, "Ag2": 0.51, "S1": -1.15, "S2": -1.02}, "mean_basin_volumes_Å3": {"Ag": 20.5, "Hf": 12.4, "S": 26.2}}, "ground_state": {"method": "r²SCAN", "program": "our DFT code", "energy_above_hull_meV_per_atom": 33, "magnetic_order": "none"}, "run_times": {"this_property": ["Our DFT code, r²SCAN single point with Bader charges (14 atoms, 7×7×7 k-mesh): 18 s on 16 vCPUs (Intel Xeon)."]}}